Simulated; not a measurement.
{"formula": "VAgGa", "space_group": "P4/nmm", "property": "Bader charges", "method": {"name": "r²SCAN, with Bader's analysis of the density", "program": "our DFT code", "known_error": "In our tests on over 100 crystals, our DFT code's and VASP's mean charges of an element differed by 0.01 e in the median, and by about 0.3 e at most, in perchlorates, where our DFT code's match a calculation with all the electrons."}, "notes": ["A Bader charge is not an oxidation state: in a salt it's usually smaller, and in an alloy it also counts how the atoms share the space.", "Our own script averages the atoms' charges, and gives any maximum of the density on a bond between two like atoms of a non-metal or metalloid to those atoms.", "Electrons between the atoms, as in an electride, count as an atom's unless the density has a maximum there."], "caution": "The crystal's structure or ground state is in some doubt; see the notes after the results.", "values": {"mean_charges_e": {"V": 0.44, "Ag": -0.2, "Ga": -0.24}, "mean_basin_volumes_Å3": {"V": 12.0, "Ag": 18.2, "Ga": 15.7}}, "structure": {"origin_choice": 2, "cell": {"a": 3.141, "c": 9.314}, "sites": [["V", "2c", 0.25, 0.25, 0.0654], ["Ag", "2c", 0.25, 0.25, 0.3959], ["Ga", "2c", 0.25, 0.25, 0.7777]], "relaxed_in": "r²SCAN", "starting_structure": "a calculated one from the Alexandria database"}, "ground_state": {"method": "r²SCAN", "program": "our DFT code", "energy_above_hull_meV_per_atom": 88, "magnetic_order": "antiferromagnetic"}, "notes_on_the_results": {"notes": ["The remaining notes are on the crystal's structure and ground state.", "Only some starts reach its moments, and DFT often gives such a metal moments that the real one lacks, so this one's may not be real."]}, "run_times": {"this_property": ["Our DFT code, r²SCAN single point with Bader charges (12 atoms, 484 k-points, spin-polarised): 19 s on 16 vCPUs (AMD EPYC)."]}}